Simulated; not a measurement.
{"formula": "SrAg2F4", "space_group": "C2/m", "property": "elastic stiffness", "method": {"name": "r²SCAN, from the stresses under strains of about 1% with the atoms relaxed, at 0 K", "program": "dft", "known_error": "In our tests of r²SCAN on semiconductors and insulators without moments, the bulk modulus was typically 6% from the measured one (167 crystals), and the shear modulus 4%, mostly too high (57)."}, "notes": ["The constants are the independent ones, in Voigt's notation, with x along a and y in the plane of a and b.", "The first three moduli are a polycrystal's, as Hill's means of Reuss's and Voigt's bounds, and they give the sound speeds and the Debye temperature. The hydrostatic bulk modulus is a single crystal's, in the limit of zero pressure. The minimum conductivity is Cahill's estimate of what vibrations alone would carry in the same solid fully disordered, at high temperature, and isn't the crystal's.", "An elastically stable crystal can still have unstable vibrations.", "The remaining notes are on the crystal's structure and ground state.", "r²SCAN puts Cu's and Ag's filled d levels too high, so such a compound's gap is typically 1 to 2 eV too narrow, and can close."], "caution": "Some of these results are doubtful; see the notes after them.", "structure": {"cell": {"a": 10.454, "b": 3.83, "c": 6.611, "beta": 107.09}, "sites": [["Ag", "4i", 0.362, 0, 0.4155], ["Sr", "2a", 0, 0, 0], ["F", "4i", 0.1254, 0, 0.3717], ["F", "4i", 0.3874, 0, 0.0918]], "relaxed_in": "r²SCAN", "starting_structure": "a calculated one from the Alexandria database"}, "values": {"bulk_modulus_GPa": 19.9, "shear_modulus_GPa": 5.7, "young_modulus_GPa": 15.7, "poisson_ratio": 0.37, "elastically_stable": true, "elastic_constants_GPa": {"C11": 13.4, "C12": 10.7, "C13": 16.0, "C22": 63.2, "C23": 33.5, "C33": 48.0, "C44": 4.6, "C55": 10.2, "C66": 3.8, "C15": -1.7, "C25": -10.7, "C35": -15.9, "C46": 1.4}, "density_g_per_cm3": 4.98, "hydrostatic_bulk_modulus_GPa": 12.6, "bulk_modulus_bounds_GPa": [12.6, 27.2], "shear_modulus_bounds_GPa": [3.5, 8.0], "universal_anisotropy_index": 7.7, "bulk_over_shear_modulus": 3.47, "young_moduli_along_x_y_z_GPa": [5.4, 39.7, 8.3], "linear_compressibilities_along_x_y_z_per_TPa": [79.3, 8.43, -8.63], "longitudinal_sound_speed_km_per_s": 2.35, "transverse_sound_speed_km_per_s": 1.07, "mean_sound_speed_km_per_s": 1.21, "debye_temperature_K": 137, "minimum_lattice_thermal_conductivity_W_per_m_K": 0.36}, "ground_state": {"method": "r²SCAN", "program": "dft", "energy_above_hull_meV_per_atom": 126, "magnetic_order": "none"}, "notes_on_the_results": {"notes": ["The crystal is so anisotropic that its polycrystal's moduli are only a rough guide.", "The remaining notes are on the crystal's structure and ground state.", "Started from a learned potential's guess instead, DFT relaxes the crystal into another form, with space group P-3m1 and 15.88 Å³ per atom, which is 49 meV per atom lower, and which the energy above the hull doesn't count."]}, "run_times": {"this_property": ["r²SCAN relaxation in a fixed cell for the elastic constants, 5 runs (7 atoms, 160 k-points): from 11 s (2 steps) to 19 s (5 steps) on 4 vCPUs (AMD EPYC), summing to 83 s.", "r²SCAN relaxation in a fixed cell for the elastic constants, 4 runs (7 atoms, 160 k-points): from 7 s (5 steps) to 13 s (6 steps) on 16 vCPUs (AMD EPYC), summing to 38 s.", "Together these used 16 vCPU-minutes."]}}